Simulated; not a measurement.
{"formula": "Mg4AuZn3", "space_group": "R-3m", "property": "Mössbauer parameters", "of": {"nucleus": "197Au"}, "method": {"name": "r²SCAN", "program": "dft", "known_error": "Those of linear gold(I) were 11 to 38% too small, and those of square-planar gold(III) up to 1.9 mm/s off, most of all where the measured one is near zero."}, "notes": ["Spin–orbit coupling is left out, which can move the gradients at and beside Au. In our tests it moved some heavy elements' by next to nothing, and Bi's in Bi₂Se₃ by over half.", "The line was fitted to shifts from −1.47 to +2.45 mm/s, so one outside that range may be further off."], "values": {"sites": {"Au": {"isomer_shift_mm_per_s": null, "quadrupole_splitting_mm_per_s": 0.15, "Vzz_1e21_V_per_m2": 1.43, "asymmetry": 0, "Vzz_axis": "along c (towards a neighbouring Mg)"}}}, "structure": {"cell": {"a": 4.612, "c": 22.564}, "sites": [["Mg", "6c", 0, 0, 0.1236], ["Mg", "6c", 0, 0, 0.3737], ["Au", "3a", 0, 0, 0], ["Zn", "3b", 0, 0, 0.5], ["Zn", "6c", 0, 0, 0.2472]], "relaxed_in": "r²SCAN", "starting_structure": "a calculated one from the Alexandria database"}, "ground_state": {"method": "r²SCAN", "program": "dft", "energy_above_hull_meV_per_atom": 78, "magnetic_order": "none"}, "notes_on_the_results": {"notes": ["The parameters are for atoms at rest. Velocities are for the γ ray of 77.3 keV. The splitting has the sign of eQVzz, for the ground level's tabulated quadrupole moment Q of +547 mb (Stone, IAEA, INDC(NDS)-0833, 2021).", "At Au the isomer shift comes out as +4.88 mm/s.", "At Au, a coarser mesh of k-points changes the quadrupole splitting by 0.02 mm/s.", "By Löwdin's projections in the DFT code, Au's d orbitals hold 9.82 electrons, and dxy + dx²−y² − (dxz + dyz)/2 − dz² is 0.00, with z along the axis of Vzz. These counts move charge from anions to cations, so they compare only between sites with like neighbours, and to about 0.03 electron. A positive imbalance makes Vzz more positive, but uneven p orbitals, which aren't counted, often outweigh it.", "The isomer shift is against a source in Pt, from the density at the nucleus by a straight line that is fitted to the measured shifts of 12 sites. It misses those by nearly a fifth of their range, so the shift isn't given as a value."]}, "run_times": {"this_property": ["r²SCAN single point with electric field gradients (8 atoms, 2,916 k-points): 37 s on 4 vCPUs (Intel Xeon).", "r²SCAN single point with electric field gradients on a coarser k-mesh as a check (8 atoms, 1,372 k-points): 32 s on 4 vCPUs (Intel Xeon).", "r²SCAN single point (8 atoms, 864 k-points): 31 s on 4 vCPUs (Intel Xeon).", "Together these used 6.7 vCPU-minutes."]}}